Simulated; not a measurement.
{"formula": "SrCa2Pd2Pt7", "space_group": "R-3m", "property": "optical response and colour of a metal", "method": {"name": "r²SCAN", "program": "our DFT code", "known_error": "In our tests on 21 metals, its reflectance near 633 nm missed the measured one by 4 percentage points in the median, but by 19 to 28 in copper, TiN and AuAl₂, and in an earlier test by 38 in VN."}, "notes": ["The spectrum is that of independent particles, without local fields or spin–orbit coupling. The free electrons' damping isn't calculated, but taken as 0.1 eV. The transitions between bands are smeared by 0.1 eV, and their lifetimes, which would smooth peaks and dips, are left out.", "A reflectance is a flat surface's at normal incidence, and the colour is that of its mirror reflection in daylight. They and ε are means over polarisations. The film is free-standing and has that mean ε, and the sunlight is AM1.5G. The sphere is far smaller than the wavelength, and a value for a range is a mean over photon energy.", "The lowest plasmon is taken as the first energy at which ε₁ rises through zero with an ε₂ under 2, or under 5 if that zero is sharp."], "structure": {"cell": {"a": 5.396, "c": 26.492}, "sites": [["Sr", "3a", 0, 0, 0], ["Ca", "6c", 0, 0, 0.1414], ["Pd", "6c", 0, 0, 0.332], ["Pt", "3b", 0, 0, 0.5], ["Pt", "18h", 0.1651, 0.8349, 0.248]], "relaxed_in": "r²SCAN", "starting_structure": "a calculated one from the Open Quantum Materials Database"}, "values": {"unscreened_plasma_energy_of_free_electrons_eV": 3.68, "least_unscreened_plasma_energy_over_polarisations_eV": 1.86, "polarisation_of_plasmon_and_onset": "across c", "lowest_plasmon_eV": null, "interband_onset_eV": null, "reflectance_percent": {"450 nm": 57, "550 nm": 65, "633 nm": 65, "650 nm": 64}, "permittivity_at_633_nm": {"ε1": -9.7, "ε2": 25}, "interband_ε2": {"0.5 eV": 67, "0.75 eV": 44, "1 eV": 54, "1.25 eV": 35, "1.5 eV": 33, "2 eV": 24, "3 eV": 9.4, "5 eV": 4.9}, "plasmonic_quality_−ε1/ε2_at_633_nm": 0.38, "colour_CIELAB": {"L*": 84, "a*": -2, "b*": 6, "C*": 7}, "sunlight_absorbed_by_an_opaque_piece_percent": 35, "daylight_through_a_10_nm_film_percent": 22, "width_of_hyperbolic_range_eV": 0.0, "absorption_of_a_small_sphere_in_water_um2_per_um3": {"400 to 700 nm": 18, "700 to 1350 nm": 4.1}, "mean_interband_ε2_from_800_to_2500_nm": 44}, "ground_state": {"method": "r²SCAN", "program": "our DFT code", "energy_above_hull_meV_per_atom": 0, "magnetic_order": "none"}, "repeats": [{"of": "a metal's optical spectrum", "report": ["Where the record gives no value, any figure that this repeat has for it isn't a value either.", "Optical spectrum by independent particles, in VASP with r²SCAN, on the structure that r²SCAN relaxed in our DFT code, without local fields or spin–orbit coupling. It takes from our DFT code what the highest bands add to ε₁. The free electrons' damping isn't calculated, but taken as 0.1 eV. VASP smears the transitions by 0.25 eV, against 0.1 in our DFT code, so more of the lowest ones' absorption can show at 0.5 eV.", "The free electrons' plasma energy is 3.60 eV (4.2 across c and 1.9 along c). The plasmon is given for light polarised across c, where the crystal conducts best. That polarisation's ε₁ first rises through zero at 6.41 eV, but with an ε₂ of 3.6 that is too damped to count as a plasmon. With such a loss a zero counts only if its width is under a fifth of its energy, and this one's width is more than that energy. That polarisation has no plasmon up to 24 eV.", "The transitions between bands give a mean ε₂ of 77 at 0.5 eV, 47 at 1 eV, 24 at 2 eV, 9.7 at 3 eV and 5.0 at 5 eV. For light polarised across c, their ε₂ is already over 1 at 0.3 eV, the lowest energy that is looked at, so no onset is given.", "At 633 nm (1.96 eV) the mean ε is −8.9 + 25i, so that −ε₁/ε₂ is 0.36, and a flat surface reflects 64%, as a mean over polarisations. By axis it reflects 62% across c and 69% along c, a contrast of 7 points.", "It reflects 57% at 450 nm, 64% at 550 nm and 64% at 650 nm. In daylight that is a lightness L* of 84, with a* = −2 (red is positive and green negative) and b* = 5 (yellow is positive and blue negative), for a chroma of 6.", "An opaque piece absorbs 36% of sunlight (AM1.5G), and a free film 10 nm thick, with its ε averaged over directions, would pass 22% of daylight.", "A sphere of it in water, far smaller than the wavelength, has a cross-section for absorption, in μm² for each μm³, of 18 from 400 to 700 nm and 4.1 from 700 to 1350 nm, as means over photon energy. It has no strong, clear peak between 0.5 and 5 eV, but rises to 96 by 5 eV. The sphere's plasmon needs ε₁ near −3.5 and a small ε₂.", "From 800 to 2500 nm the transitions between bands give a mean ε₂ of 47. Within that range their ε₂ is 77 at 0.5 eV, 53 at 0.75 eV, 47 at 1 eV, 38 at 1.25 eV and 32 at 1.5 eV.", "From 0.3 eV, the lowest energy that is looked at, to 1.51 eV, ε₁ is negative for one polarisation and positive for another, and that is the widest of several such stretches. But to count as hyperbolic it has to be larger in size than ε₂ in both, and no such range is 0.05 eV wide. Within that stretch it comes nearest at 0.30 eV, where ε is −103 + 182i across c and 46 + 80i along c.", "These values are from the mean of the spectra on several k-meshes, whose plasma energies are 3.5, 3.6 and 3.7 eV."]}], "notes_on_the_results": {"notes": ["The free electrons' plasma energy is 3.68 eV (4.3 across c and 1.9 along c). The plasmon is given for light polarised across c, where the crystal conducts best. That polarisation's ε₁ first rises through zero at 6.45 eV, but with an ε₂ of 3.5 that is too damped to count as a plasmon. With such a loss a zero counts only if its width is under a fifth of its energy, and this one's width is 4.58 eV. That polarisation has no plasmon up to 24 eV.", "For light polarised across c, the ε₂ of the transitions between bands is already over 1 at 0.3 eV, the lowest energy that is looked at, so no onset is given.", "At 633 nm, depending on the polarisation, it reflects 62% across c and 70% along c, a contrast of 8 points.", "The absorption of a small sphere of it in water has no strong, clear peak between 0.5 and 5 eV, but rises to 96 μm² per μm³ by 5 eV. The sphere's plasmon needs ε₁ near −3.5 and a small ε₂.", "From 0.3 eV, the lowest energy that is looked at, to 1.51 eV, ε₁ is negative for one polarisation and positive for another, and that is the widest of several such stretches. But to count as hyperbolic it has to be larger in size than ε₂ in both, and no such range is 0.05 eV wide. Within that stretch it comes nearest at 0.69 eV, where ε is −34 + 50i across c and 34 + 51i along c."]}, "run_times": {"this_property": ["Our DFT code, r²SCAN single point with independent-particle optics (12 atoms, 256 k-points, 223 bands, k·p interpolation between the k-points): 2.9 min on 4 vCPUs (AMD EPYC)."]}}